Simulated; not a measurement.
{"series": "Loss of X from Sn(OH)X3 as a radical, in the gas", "what_changes": "the ligand X", "about": "These values are gathered from the members' own records, and the series may have further members that aren't given here. A pair of members is compared in the methods that have both. The methods disagree on it if two put it in opposite orders, each by more than any stated margin, and it's otherwise too close to tell if one is within that margin. Signs are counted likewise. A percentage is null where the mean size is within the margin. Agreement between methods doesn't show that they're right.", "quantities": [{"quantity": "the reaction's enthalpy at 298 K, in kJ/mol", "methods_and_checks": ["Single points, in Gaussian bases, on PBE0-D3(BJ) structures, with shared vibrational and spin–orbit terms. CCSD(T) is in a triple-zeta basis, with MP2's correction to quadruple zeta. A member may never have been made. The check that follows covers only the members that are marked as within it. On 36 measured main-group bond enthalpies (nearly all to H, halogens or alkyls, and none of them to Ga or In), ωB97M-V is off by a mean of 10 kJ/mol (3.1%), and passes the marks that were set beforehand."], "members": [{"member": "SnH3(OH) (X = H)", "note": "It's within the check.", "ωB97M-V": 309.6, "PBE0-D3(BJ)": 297.8, "r²SCAN-D4": 296.4, "ωB97M(2)": 312.5, "CCSD(T)": 314.1}, {"member": "SnMe3(OH) (X = Me)", "note": "It's within the check.", "ωB97M-V": 288.6, "PBE0-D3(BJ)": 278.5, "r²SCAN-D4": 258.2, "ωB97M(2)": 293.3, "CCSD(T)": 290.1}, {"member": "SnF3(OH) (X = F)", "note": "It's within the check.", "ωB97M-V": 450.7, "PBE0-D3(BJ)": 436.7, "r²SCAN-D4": 443.9, "ωB97M(2)": 454.7, "CCSD(T)": 457.7}, {"member": "SnCl3(OH) (X = Cl)", "note": "It's within the check.", "ωB97M-V": 353.1, "PBE0-D3(BJ)": 345.8, "r²SCAN-D4": 343.5, "ωB97M(2)": 355.7, "CCSD(T)": 350.8}, {"member": "Sn(NMe2)3(OH) (X = NMe2, dimethylamido)", "ωB97M-V": 237.2, "PBE0-D3(BJ)": 210.3, "r²SCAN-D4": 179.9, "ωB97M(2)": 244.4, "CCSD(T)": 244.3}], "agreement": {"margin": 4.0, "all methods": {"on_each_member's_sign": {"agree": 5, "disagree": 0}, "on_each_pair's_order": {"agree": 10, "disagree": 0}}, "PBE0-D3(BJ) against ωB97M-V": {"on_each_member's_sign": {"agree": 5, "disagree": 0}, "on_each_pair's_order": {"agree": 10, "disagree": 0}, "mean_difference": -14.0, "mean_absolute_difference_as_percent_of_the_mean_size": 4.3, "mean_absolute_difference_in_changes_between_members_as_percent_of_their_mean_size": 8.8}, "r²SCAN-D4 against ωB97M-V": {"on_each_member's_sign": {"agree": 5, "disagree": 0}, "on_each_pair's_order": {"agree": 10, "disagree": 0}, "mean_difference": -23.5, "mean_absolute_difference_as_percent_of_the_mean_size": 7.2, "mean_absolute_difference_in_changes_between_members_as_percent_of_their_mean_size": 24.8}, "ωB97M(2) against ωB97M-V": {"on_each_member's_sign": {"agree": 5, "disagree": 0}, "on_each_pair's_order": {"agree": 10, "disagree": 0}, "mean_difference": 4.28, "mean_absolute_difference_as_percent_of_the_mean_size": 1.3, "mean_absolute_difference_in_changes_between_members_as_percent_of_their_mean_size": 2.2}, "CCSD(T) against ωB97M-V": {"on_each_member's_sign": {"agree": 5, "disagree": 0}, "on_each_pair's_order": {"agree": 10, "disagree": 0}, "mean_difference": 3.56, "mean_absolute_difference_as_percent_of_the_mean_size": 1.4, "mean_absolute_difference_in_changes_between_members_as_percent_of_their_mean_size": 4.9}}}, {"quantity": "the length of the bond that breaks, in Å", "methods_and_checks": ["Relaxed in PBE0-D3(BJ), in the DFT code. On 33 measured gas-phase bond lengths, PBE0-D3(BJ) is off by a mean of 0.009 Å (0.5%), and passes the marks that were set beforehand."], "members": [{"member": "SnH3(OH) (X = H)", "PBE0-D3(BJ)": 1.711}, {"member": "SnMe3(OH) (X = Me)", "PBE0-D3(BJ)": 2.142}, {"member": "SnF3(OH) (X = F)", "PBE0-D3(BJ)": 1.892}, {"member": "SnCl3(OH) (X = Cl)", "PBE0-D3(BJ)": 2.3}, {"member": "Sn(NMe2)3(OH) (X = NMe2, dimethylamido)", "PBE0-D3(BJ)": 2.021}]}]}